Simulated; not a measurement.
{"formula": "TiNiIrGa", "space_group": "F-43m", "property": "refractive index and optical absorption", "method": {"name": "r²SCAN by independent particles, moved to HSE06's gap, without excitons, local fields, phonons or spin–orbit coupling", "program": "dft", "known_error": "We have no test on magnets, and in our tests on 54 other crystals with direct gaps over 1.2 eV, it missed the refractive index measured below the gap by 3% on average."}, "notes": ["Spin–orbit coupling, which is left out, may change the gap and this spectrum.", "HSE06 can open a false gap in a magnetic chalcogenide, pnictide or intermetallic compound of V, Cr, Fe, Co or Ni that is really a metal, or make a real gap far too wide: in one of our tests three times the measured one.", "The onsets share the error of HSE06's gap. In our tests on 44 magnetic insulators of 3d metals, HSE06 missed the measured gap, mostly an edge of absorption, by 0.7 eV on average, and was usually too wide.", "The remaining notes are on the crystal's structure and ground state.", "The ground state's two gaps alone don't show whether spin–orbit coupling has inverted the bands.", "r²SCAN can choose the wrong magnetic order, or give one to a crystal that really has none."], "caution": "Some of these results are doubtful; see the notes after them.", "values": {"refractive_index_at_long_wavelengths": 5.98, "electronic_permittivity": 35.7, "refractive_index_at_589_nm": 1.79, "abbe_number": null, "onset_of_direct_absorption_at_1_per_μm_eV": 1.24, "onset_above_band_gap_eV": 0.18, "onset_of_direct_absorption_at_10_per_μm_eV": 1.27, "direct_absorption_at_589_nm_per_μm": 37, "efficiency_of_an_ideal_solar_cell_0.5_μm_thick_by_direct_absorption_percent": 26.8}, "structure": {"cell": {"a": 6.008}, "sites": [["Ti", "4a", 0, 0, 0], ["Ni", "4c", 0.25, 0.25, 0.25], ["Ir", "4d", 0.75, 0.75, 0.75], ["Ga", "4b", 0.5, 0.5, 0.5]], "relaxed_in": "r²SCAN", "starting_structure": "a calculated one from the Open Quantum Materials Database"}, "ground_state": {"method": "r²SCAN", "program": "dft", "energy_above_hull_meV_per_atom": 15, "magnetic_order": "antiferromagnetic"}, "notes_on_the_results": {"notes": ["Every transition is moved up by 0.81 eV, which makes the least direct gap 1.24 eV, as in HSE06. The band gap in HSE06 is 1.06 eV, and without phonons nothing is absorbed between the two.", "The transition across r²SCAN's least direct gap is weak: its Kane energy 2|p|²/m is 0.26 eV, as a mean over polarisations. No transition at that point up to 3.0 eV higher has a mean Kane energy of 1 eV. But absorption is strong just above that gap, so the transition across the least direct gap doesn't describe the edge.", "Up to 8 eV, the mean ε₂, smoothed by 0.1 eV, has peaks of 94 at 1.5 eV, 21 at 3.0 eV and 23 at 4.6 eV.", "Light of 589 nm lies above the direct gap, so the index there is the real part of a complex one, which we haven't tested and which can change fast with the wavelength. The mean index rises by 2.3358 from 656 to 486 nm, for an Abbe number of 0.4, which doesn't count, since the crystal absorbs at or near those wavelengths.", "Sunlight (AM1.5G) offers 45.3 mA/cm² above the band gap of 1.06 eV, of which a film 500 nm thick on a mirror, with no reflection at its front, absorbs 38.2 by direct transitions. With only the radiative loss of a perfect absorber with that gap, a film's efficiency would be 26.8%. That is as uncertain as the absorption near the edge.", "The shift exceeds the gap that it corrects, so the strength of the absorption near the edge is uncertain. Where that absorption is strong, the index is uncertain too, even at long wavelengths. In a magnet one shift for all transitions is crude, and those within an ion's own shell, which colour many such crystals, are missing. Its magnetic order, with its orbitals, has less symmetry than the given structure, and so adds to any difference between polarisations. Domains, or warmth, would average that part out. If p, d or f levels of Ir form a band edge, spin–orbit coupling mixes them, which can brighten a weak or forbidden transition, though not one that parity forbids.", "The order of its spins splits polarisations that the given structure makes alike, so the spread of the onsets is unsure, and the birefringence may owe something to that order.", "The remaining notes are on the crystal's structure and ground state.", "Calculated moments can open a gap as narrow as this crystal's in one that is really a metal, as r²SCAN's do in TaSe₂, though a real gap may also be wider."]}, "run_times": {"this_property": ["HSE06 single point with band energies (8 atoms, 64 k-points, bands at 9 k-points, spin-polarised): 26 s on 16 vCPUs (AMD EPYC).", "r²SCAN single point with independent-particle optics (8 atoms, 392 k-points, 115 bands, k·p interpolation between the k-points, spin-polarised): 92 s on 4 vCPUs (AMD EPYC).", "r²SCAN single point with independent-particle optics (8 atoms, 392 k-points, 1 k-point for the optics, 40 empty bands, spin-polarised): 63 s on 4 vCPUs (AMD EPYC).", "Together these used 17 vCPU-minutes."]}}